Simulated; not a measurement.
{"formula": "Sc4AsPTe2", "space_group": "P2/m", "property": "electric field gradients and quadrupole couplings", "method": {"name": "r²SCAN", "program": "dft", "known_error": "In our tests on 74 crystals, 83 quadrupole couplings of various elements lay typically 10% from the measured ones, and within 25% four times in five, though small ones can be far off."}, "notes": ["The gradients are for atoms at rest. Vzz is the tensor's principal value of largest size. A coupling is the size of eQVzz/h, for the isotope's tabulated quadrupole moment Q (Stone, IAEA, INDC(NDS)-0833, 2021). A site's number counts its element's sites in the structure's order.", "Spin–orbit coupling is left out, which can move the gradients at and beside Te. In our tests it moved some heavy elements' by next to nothing, and Bi's in Bi₂Se₃ by over half."], "caution": "Some of these results are doubtful; see the notes after them.", "values": {"sites": {"Sc1": {"Vzz_1e21_V_per_m2": 0.21, "asymmetry": 0.1, "isotope": "45Sc", "quadrupole_coupling_size_MHz": 1.1, "highest_NQR_line_MHz": 0.236}, "Sc2": {"Vzz_1e21_V_per_m2": 0.3, "asymmetry": 0.41, "isotope": "45Sc", "quadrupole_coupling_size_MHz": 1.6, "highest_NQR_line_MHz": 0.338}, "As": {"Vzz_1e21_V_per_m2": -0.28, "asymmetry": 0.26, "Vzz_axis": "along b", "isotope": "75As", "quadrupole_coupling_size_MHz": 2.1, "highest_NQR_line_MHz": 1.06}, "P": {"Vzz_1e21_V_per_m2": -0.14, "asymmetry": 0.47}, "Te1": {"Vzz_1e21_V_per_m2": 4.64, "asymmetry": 0.4}, "Te2": {"Vzz_1e21_V_per_m2": 5.15, "asymmetry": 0.3}}}, "structure": {"cell": {"a": 6.835, "b": 3.939, "c": 7.038, "beta": 108.82}, "sites": [["Sc", "2m", 0.2703, 0, 0.7917], ["Sc", "2n", 0.2435, 0.5, 0.2111], ["As", "1a", 0, 0, 0], ["P", "1e", 0.5, 0.5, 0], ["Te", "1f", 0, 0.5, 0.5], ["Te", "1g", 0.5, 0, 0.5]], "relaxed_in": "r²SCAN", "starting_structure": "a calculated one from the Alexandria database"}, "ground_state": {"method": "r²SCAN", "program": "dft", "energy_above_hull_meV_per_atom": 38, "magnetic_order": "none"}, "notes_on_the_results": {"notes": ["By Löwdin's projections, As's p orbital along the axis of Vzz holds 1.39 electrons, and the two across it 1.40 each on average. These counts move charge from anions to cations, so they compare only between sites with like neighbours, and to about 0.03 electron. In our tests an imbalance of under 0.2 electron followed the gradient poorly.", "At Sc1, Sc2, P, Te1 and Te2, a coarser mesh of k-points may change the gradient by up to a quarter, or by 0.04 × 10²¹ V/m² where it is small."]}, "run_times": {"this_property": ["r²SCAN single point with electric field gradients, 2 runs (8 atoms): 16 s (1,008 k-points) and 33 s (2,200 k-points) on 16 vCPUs (AMD EPYC).", "r²SCAN single point (8 atoms, 490 k-points): 15 s on 16 vCPUs (AMD EPYC).", "Together these used 17 vCPU-minutes."]}}